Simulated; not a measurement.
{"formula": "AgNpBr5", "space_group": "C2/c", "property": "magnetic ground state among collinear orders", "method": {"name": "r²SCAN+rVV10", "program": "dft", "known_error": "On compounds of Ce, Yb and the actinides in our tests, it told rightly whether a magnet has a net moment or is an antiferromagnet in 29 of 41, and gave moments to 30 of 43 that have no magnetic order."}, "notes": ["The moments are spins alone, and a site's is that within a sphere whose radius is about 0.4 of its atom's shortest bond.", "A label such as Br2 counts that element's sites, in the structure's order.", "The values with spin–orbit coupling rest on a further run, with no atom moved and the spins started along c. All the others leave it out. A small change in an actinide's spin doesn't show that the coupling matters little.", "A partly filled 5f shell has several states in r²SCAN, and a calculation can end in one that is up to 0.1 eV per atom above the lowest, with another gap and another ranking of the magnetic orders.", "The moments on neptunium are the spins alone, without the orbital moment, which opposes the spin and is usually as large or larger. The real moments on neptunium, and their order, may be quite different, or they may vanish.", "r²SCAN puts the filled 5f levels of neptunium too high and the empty ones too low, so the real gap may be much wider than r²SCAN's, as it was by 1.5 to 2 eV in our tests of three dioxides."], "caution": "Some of these results are doubtful; see the notes after them.", "values": {"magnetic_order": "antiferromagnetic", "kind_of_order_is_decided_in_this_method": false, "net_moment_μB_per_formula_unit": 0.0, "site_moments_μB": {"Np": [2.97, -2.97], "Br2": [0.04, -0.04], "Br3": [0.03, -0.03]}, "with_spin_orbit": {"sizes_of_spin_moments_μB": {"Np": 2.82}}, "without_it_on_the_same_k_points": {"sizes_of_spin_moments_μB": {"Np": 2.97}}, "list_of_orders": [{"order": "spins opposed in none of the Np–Np pairs at 5.62 Å and all at 6.95 Å", "energy_meV_per_magnetic_atom": -0.3}, {"order": "the ground state's order (spins opposed in all of the Np–Np pairs at 5.62 Å and none at 6.95 Å)", "energy_meV_per_magnetic_atom": -0.2}, {"order": "spins opposed in half of the Np–Np pairs at 5.62 Å and none at 6.95 Å", "energy_meV_per_magnetic_atom": -0.1}, {"order": "parallel spins", "energy_meV_per_magnetic_atom": 0}]}, "structure": {"cell": {"a": 10.503, "b": 9.093, "c": 10.83, "beta": 116.43}, "sites": [["Ag", "4e", 0, 0.0937, 0.25], ["Np", "4c", 0.25, 0.25, 0], ["Br", "4e", 0, 0.6954, 0.25], ["Br", "8f", 0.1067, 0.3243, 0.1456], ["Br", "8f", 0.1873, 0.0432, 0.5035]], "relaxed_in": "r²SCAN+rVV10", "starting_structure": "a calculated one from the Alexandria database"}, "ground_state": {"method": "r²SCAN+rVV10", "program": "dft", "energy_above_hull_meV_per_atom": 46}, "notes_on_the_results": {"notes": ["By their coarse meshes of k-points, the list's energies can be several meV off.", "The lowest orders that were compared lie within 1 meV per magnetic atom of each other, so in this method the crystal would order only below about 10 K, if at all, unless other pairs of spins couple more strongly.", "The crystal's relaxation moved far from the starting structure.", "The magnetic order is undecided, since the lowest states are too close to rank with confidence. One of them has a net moment of 3.0 μB per formula unit, and the values are for another. Spins are opposed in all of the Np–Np pairs at 5.62 Å and in none at 6.95 Å. The spins form alternating (001) layers, 4.8 Å apart. The pairs that Br bridges at over 140° are Np–Br–Np at 5.62 Å (160°), all opposed.", "This is the lowest state found from 13 collinear starts. The list's distances and energies, per Np, are from rougher runs with fewer k-points, on the structure relaxed from parallel spins. With the full k-points, and relaxed only where that promised a gain, this state lies 0.2 meV per Np below parallel spins. Relaxing this order promised next to no gain, so its structure is the one to which the parallel start relaxed. The order that is lowest in the list has no final run to set against this one, so the pattern of the opposed spins is in doubt. The gap depends on the order: in r²SCAN+rVV10 and on the same k-points, another state, with a net moment of 3.0 μB per formula unit, has a gap that is 0.17 eV narrower. The list leaves out further states, from 0.0 up."]}}